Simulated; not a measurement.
{"formula": "Ti2CrIr2AgAl2", "space_group": "P-4m2", "property": "relaxed structure and formation energy", "method": {"name": "r²SCAN", "program": "dft", "known_error": "On magnetic metals in our tests, it missed measured formation enthalpies by 0.08 eV per atom and volumes by 2% on average. Its competing phases and elements may have used any of our builds. Put on one zero, their energies agreed within 0.13 meV per atom in nine of ten, but about one magnetic run in fifty ended in another state."}, "notes": ["A learned potential took the relaxation's first steps, and DFT finished it. No distortion of lower symmetry was looked for, except any that an order of spins or orbitals brings, so the crystal may be unstable against one.", "The values with spin–orbit coupling rest on a further run, with no atom moved and the spins started along c. All the others leave it out.", "The hull is built from a list of measured and predicted phases of these elements, in the same method. Most of those were relaxed by a learned potential and then loosely by DFT, which in a few left the potential's cell as it was.", "In our tests the cohesive energies of 22 transition metals missed by 0.4 eV per atom on average, and a compound carries its elements' errors in proportion.", "The states at the Fermi level are averaged over about 0.1 eV.", "A label such as Ir1 counts that element's sites, in the structure's order.", "Our list of phases has no other structure of this formula, so none was compared.", "r²SCAN puts the magnetic metals Cr, Fe and Co too low in energy beside many of their compounds, so one that has been made can seem unstable, most of all where that element is among its competing phases. In our tests, the formation energies of CoSb, Co₂P, Zr₂Co, HfCo₂, FeGe, FeSi and Cr₃Si lay about 0.1 to 0.2 eV per atom above measured ones, but those of Pt's alloys with Cr or Fe (CrPt₃, FePt, FePt₃ and Fe₃Pt) lay about as far below.", "r²SCAN can give a metal moments that are too large, or that the real one lacks, and can choose the wrong order."], "values": {"formation_energy_eV_per_atom": -0.646, "energy_above_hull_meV_per_atom": 78, "cohesive_energy_eV_per_atom": 5.29, "band_gap_eV": 0.0, "states_at_fermi_level_per_eV_per_atom": 0.43, "unenhanced_sommerfeld_coefficient_mJ_per_K2_per_mol_of_atoms": 1.02, "density_g_per_cm3": 9.93, "volume_Å3_per_atom": 14.51, "magnetic_order": "ferromagnetic", "kind_of_order_is_decided_in_this_method": true, "net_moment_μB_per_formula_unit": 1.49, "formation_energy_with_spin_orbit_eV_per_atom": -0.64, "band_gap_with_spin_orbit_eV": 0.0, "states_at_fermi_level_with_spin_orbit_per_eV_per_atom": 0.44, "dimensions_of_bonding": 3, "is_polar": false, "nearest_neighbours_Å": {"Ti–Cr": 2.63, "Ti–Ir": 2.63, "Cr–Al": 2.65, "Ir–Al": 2.65, "Ag–Al": 2.67}, "neighbours": {"Ti": "2 Cr at 2.63 Å, 4 Ir (2 at 2.63 and 2 at 2.70 Å), 2 Ag at 2.70 Å and 5 Al (1 at 3.01 and 4 at 3.07 Å)", "Cr": "4 Ti at 2.63 Å, 4 Al at 2.65 Å and 6 Ir (4 at 3.07 and 2 at 3.09 Å)", "Ir1": "4 Ti at 2.63 Å, 4 Al at 2.65 Å, 4 Cr at 3.07 Å and 2 Ag at 3.09 Å", "Ir2": "4 Al at 2.67 Å, 4 Ti at 2.70 Å, 4 Ag at 3.07 Å and 2 Cr at 3.09 Å", "Ag": "4 Al at 2.67 Å, 4 Ti at 2.70 Å and 6 Ir (4 at 3.07 and 2 at 3.09 Å)", "Al": "2 Cr at 2.65 Å, 4 Ir (2 at 2.65 and 2 at 2.67 Å), 2 Ag at 2.67 Å and 5 Ti (1 at 3.01 and 4 at 3.07 Å)"}, "lowest_mixture_of_other_formulas": [{"formula": "Ti13Ir8Al9", "space_group": "R3m", "share_of_atoms": 0.324, "formation_energy_eV_per_atom": -0.921, "structure_is_by_analogy": true}, {"formula": "Ir2TiAl", "space_group": "I4/mmm", "share_of_atoms": 0.241, "formation_energy_eV_per_atom": -1.078, "structure_is_from": "OQMD"}, {"formula": "Ti8Ir7Al15", "space_group": "Imm2", "share_of_atoms": 0.185, "formation_energy_eV_per_atom": -0.896, "structure_is_by_analogy": true}, {"formula": "Ag", "share_of_atoms": 0.125}, {"formula": "Cr", "share_of_atoms": 0.125}], "energy_above_that_mixture_meV_per_atom": 78}, "structure": {"cell": {"a": 4.337, "c": 6.172}, "sites": [["Ti", "2g", 0, 0.5, 0.24], ["Cr", "1a", 0, 0, 0], ["Ir", "1b", 0.5, 0.5, 0], ["Ir", "1d", 0, 0, 0.5], ["Ag", "1c", 0.5, 0.5, 0.5], ["Al", "2g", 0, 0.5, 0.7524]], "relaxed_in": "r²SCAN", "before_relaxation": {"source": "a calculated one from the Open Quantum Materials Database", "space_group": "P-4m2", "cell": {"a": 4.324, "c": 6.236}, "sites": [["Ti", "2g", 0, 0.5, 0.2318], ["Cr", "1a", 0, 0, 0], ["Ir", "1b", 0.5, 0.5, 0], ["Ir", "1d", 0, 0, 0.5], ["Ag", "1c", 0.5, 0.5, 0.5], ["Al", "2g", 0, 0.5, 0.756]]}}, "notes_on_the_results": {"notes": ["The formation energy is relative to ω-Ti (lower in r²SCAN than its usual form), antiferromagnetic bcc Cr, fcc Ir, fcc Ag and fcc Al."]}, "run_times": {"relaxation_and_ground_state": ["The learned potential PET-OMat, first guess at the structure, which DFT may not use (8 atoms): 10 s on 4 vCPUs (AMD EPYC).", "r²SCAN single point, 15 runs: from 12 s (8 atoms, 392 k-points, light settings) to 47 s (8 atoms, 720 k-points, spin-polarised) on 4 vCPUs (AMD EPYC), summing to 6.9 min.", "r²SCAN single point, 8 runs (spin-polarised): from 13 s (16 atoms, 200 k-points, light settings) to 84 s (32 atoms, 192 k-points) on 16 vCPUs (AMD EPYC), summing to 4.2 min.", "r²SCAN relaxation, 5 runs (spin-polarised): from 18 s (8 atoms, 360 k-points, 6 steps) to 87 s (32 atoms, 90 k-points, 5 steps) on 16 vCPUs (AMD EPYC), summing to 3.9 min.", "r²SCAN relaxation (8 atoms, 360 k-points, 5 steps): 22 s on 4 vCPUs (AMD EPYC).", "r²SCAN single point with band energies (8 atoms, 720 k-points, bands at 186 k-points, spin-polarised): 24 s on 16 vCPUs (AMD EPYC).", "r²SCAN single point with density of states (8 atoms, 245 k-points, 1,960-point k-mesh for the density of states, spin-polarised): 15 s on 16 vCPUs (AMD EPYC).", "r²SCAN+SOC single point with density of states (8 atoms, 245 k-points, 1,960-point k-mesh for the density of states): 35 s on 16 vCPUs (AMD EPYC).", "Together these used 3.0 vCPU-hours."]}}